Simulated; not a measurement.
{"formula": "MnIrTe4", "space_group": "P2/m", "property": "magnetic ground state among collinear orders", "method": {"name": "r²SCAN+rVV10", "program": "dft", "known_error": "On metals of V to Ni other than oxides and halides in our tests, it told rightly whether a magnet has a net moment or is an antiferromagnet in 82 of 96, made strong magnets' net moments 14% too large on average, and gave moments to 13 of 22 that have no magnetic order. Its competing phases and elements may have used any of our builds. Put on one zero, their energies agreed within 0.13 meV per atom in nine of ten, but about one magnetic run in fifty ended in another state."}, "notes": ["The moments are spins alone, and a site's is that within a sphere whose radius is about 0.4 of its atom's shortest bond.", "A label such as Te1 counts that element's sites, in the structure's order.", "The values with spin–orbit coupling rest on a further run, with no atom moved and the spins started along c. All the others leave it out.", "Plain r²SCAN's moments in the antiferromagnetic metals that we tested were about right where the measured ones are large, but 1 to 2 μB too high where those are about 2 μB or less. Plain r²SCAN also gives moments, small or large, to many metals that have no magnetic order."], "caution": "Some of these results are doubtful; see the notes after them.", "values": {"magnetic_order": "antiferromagnetic", "kind_of_order_is_decided_in_this_method": true, "net_moment_μB_per_formula_unit": 0.0, "site_moments_μB": {"Mn": [3.68, -3.68], "Te1": [0.06, -0.06], "Te2": [0.12, -0.12]}, "with_spin_orbit": {"sizes_of_spin_moments_μB": {"Mn": 3.69}}, "without_it_on_the_same_k_points": {"sizes_of_spin_moments_μB": {"Mn": 3.68}}, "list_of_orders": [{"order": "the ground state's order (spins opposed in none of the Mn–Mn pairs at 3.97 Å, all at 5.60 Å, none at 6.85 Å and all at 6.86 Å)", "energy_meV_per_magnetic_atom": -25}, {"order": "spins opposed in none of the Mn–Mn pairs at 3.97 Å, none at 5.60 Å, all at 6.85 Å and none at 6.86 Å", "energy_meV_per_magnetic_atom": -17.5}, {"order": "spins opposed in none of the Mn–Mn pairs at 3.97 Å, all at 5.60 Å, all at 6.85 Å and all at 6.86 Å", "energy_meV_per_magnetic_atom": -15.1}, {"order": "parallel spins", "energy_meV_per_magnetic_atom": 0}, {"order": "spins opposed in all of the Mn–Mn pairs at 3.97 Å, none at 5.60 Å, all at 6.85 Å and all at 6.86 Å", "energy_meV_per_magnetic_atom": 15.8}]}, "structure": {"cell": {"a": 5.558, "b": 3.984, "c": 6.875, "beta": 90.74}, "sites": [["Mn", "1a", 0, 0, 0], ["Ir", "1f", 0, 0.5, 0.5], ["Te", "2m", 0.2536, 0, 0.3483], ["Te", "2n", 0.2519, 0.5, 0.8306]], "relaxed_in": "r²SCAN+rVV10", "starting_structure": "a calculated one from the Alexandria database"}, "ground_state": {"method": "r²SCAN+rVV10", "program": "dft", "energy_above_hull_meV_per_atom": 40}, "notes_on_the_results": {"notes": ["By their coarse meshes of k-points, the list's energies can be several meV off.", "Spins are parallel out to 3.98 Å, and opposed in all of the Mn–Mn pairs at 5.56 Å and in all at 6.84 Å. The spins form alternating (100) layers, 5.6 Å apart.", "This is the lowest state found from eight collinear starts. The list's distances and energies, per Mn, are from rougher runs with fewer k-points, on the structure relaxed from parallel spins. With the two compared states relaxed and with the full k-points, this state lies 27 meV per Mn below parallel spins. The list leaves out further states, from +30 up."]}}